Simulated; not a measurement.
{"formula": "Sc2CoAu", "space_group": "P4/mmm", "property": "orbital make-up of the electronic states", "method": {"name": "r²SCAN, with Löwdin's projections of the states", "program": "our DFT code", "known_error": "In our tests on 61 crystals, our DFT code and VASP agreed within 0.05 eV on a centre and 1 point on a share nine times in ten, but another choice of orbitals often changes a share by 10 to 60% of itself, and typically moves a centre by 0.1 eV, or by 0.3 for an early metal's d and 0.7 for a metal's p."}, "notes": ["Our DFT code projects the states on free atoms' orbitals, made orthogonal by Löwdin's method, and our own script averages over energy, so counts and shares are approximate.", "A shell's centre is the mean energy of the middle 80% of its filled states, over all its element's atoms, and its marks are the means around their 10% and 90% points. Its count includes its share of the bonds, so a formally empty shell has one too.", "Energies are from the Fermi level, and states are counted down to −12 eV, or −17 for Sc 3d. A shell may have gaps between its marks, so its centre is a mean and needn't be a level. Weight in a distant band can pull a mark far out, and the centre too.", "Densities of states are of both spins, and are converged to about 5%, except beside narrow peaks and in dips. Those at the Fermi level are averaged over about 0.1 eV, so beside a steep edge they take in its tail.", "The d shell of Sc is wide enough to take in part of the neighbours' states, so its weight in the filled states and at the Fermi level can be too high.", "These states are calculated without spin–orbit coupling, which would split Au 5d.", "The remaining notes are on the crystal's structure and ground state.", "r²SCAN can give a metal moments that are too large, or that the real one lacks, and can choose the wrong order."], "caution": "Some of these results are doubtful; see the notes after them.", "values": {"filled_shells": {"Sc 3d": {"electrons_per_atom": 1.9, "centre_eV": -1.96, "lower_mark_eV": -5.1, "upper_mark_eV": -0.4}, "Co 3d": {"electrons_per_atom": 7.8, "centre_eV": -2.02, "lower_mark_eV": -3.1, "upper_mark_eV": -1.0}, "Au 5d": {"electrons_per_atom": 9.6, "centre_eV": -5.24, "lower_mark_eV": -5.9, "upper_mark_eV": -4.0}}, "states_at_the_fermi_level_per_eV_per_atom": 0.43, "mean_states_per_eV_per_atom_in_ranges_from_the_fermi_level": {"−1.5 to 0 eV": 0.86, "−0.3 to 0 eV": 0.5, "0 to 0.3 eV": 0.42, "0 to 1.5 eV": 0.72}, "shares_at_the_fermi_level_percent": {"Sc 3d": 47, "Co 3d": 10, "Au 5d": 3, "the rest": 40}, "states_at_the_fermi_level_per_eV_per_atom_of_its_element": {"Sc 3d": 0.41, "Co 3d": 0.17, "Au 5d": 0.059}}, "structure": {"cell": {"a": 3.232, "c": 6.707}, "sites": [["Sc", "2g", 0, 0, 0.2288], ["Co", "1c", 0.5, 0.5, 0], ["Au", "1d", 0.5, 0.5, 0.5]], "relaxed_in": "r²SCAN", "starting_structure": "a calculated one from the Alexandria database"}, "ground_state": {"method": "r²SCAN", "program": "our DFT code", "energy_above_hull_meV_per_atom": 0, "magnetic_order": "antiferromagnetic"}, "notes_on_the_results": {"notes": ["Within 1.5 eV of the Fermi level the density of states, per eV and atom and averaged over about 0.1 eV, is highest (1.58) at −1.15 eV. It stays above half of that from −2.83 to −0.93 eV, which reaches beyond those 1.5 eV. Within 1.5 eV of the Fermi level it is lowest (0.41) at +0.10 eV.", "The rest of the states lies in shells that aren't named, such as most elements' outer s, or in no orbital, as between the atoms. At the Fermi level it is so large that the named shells are a poor description. Most metals' empty p shells aren't projected on, so their neighbours' counts and shares take in part of that weight.", "The remaining notes are on the crystal's structure and ground state.", "Against the structure on which the magnetic orders were first compared, the lowest one's relaxation strains the crystal by up to 3.1%."]}, "run_times": {"this_property": ["Our DFT code, r²SCAN single point with density of states (8 atoms, 363 k-points, 2,000-point k-mesh for the density of states, spin-polarised): 18 s on 16 vCPUs (AMD EPYC)."]}}